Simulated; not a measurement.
{"formula": "Ti12InGa3", "space_group": "Pmmm", "property": "relaxed structure and formation energy", "method": {"name": "r²SCAN", "program": "dft", "known_error": "On alloys and other crystals with few anions or none in our tests, it missed measured formation enthalpies by 0.05 eV per atom and volumes by 1.5% on average. Its competing phases and elements may have used any of our builds. Put on one zero, their energies agreed within 0.13 meV per atom in nine of ten, but about one magnetic run in fifty ended in another state."}, "notes": ["A learned potential took the relaxation's first steps, and DFT finished it. No distortion of lower symmetry was looked for, except any that an order of spins or orbitals brings, so the crystal may be unstable against one.", "The hull is built from a list of measured and predicted phases of these elements, in the same method. Most of those were relaxed by a learned potential and then loosely by DFT, which in a few left the potential's cell as it was.", "In our tests the cohesive energies of 22 transition metals missed by 0.4 eV per atom on average, and a compound carries its elements' errors in proportion.", "The states at the Fermi level are averaged over about 0.1 eV.", "A label such as Ti1 counts that element's sites, in the structure's order.", "The formation energy is relative to ω-Ti (lower in r²SCAN than its usual form), tetragonal In and α-Ga.", "Our list of phases has no other structure of this formula, so none was compared.", "r²SCAN can give a metal moments that are too large, or that the real one lacks, and can choose the wrong order."], "structure": {"cell": {"a": 5.123, "b": 5.12, "c": 10.207}, "sites": [["Ti", "2m", 0, 0.244, 0], ["Ti", "2n", 0, 0.2506, 0.5], ["Ti", "2s", 0.5, 0, 0.1278], ["Ti", "2s", 0.5, 0, 0.3763], ["Ti", "4x", 0.2499, 0.5, 0.2572], ["In", "1f", 0.5, 0.5, 0], ["Ga", "1h", 0.5, 0.5, 0.5], ["Ga", "2q", 0, 0, 0.2509]], "relaxed_in": "r²SCAN", "before_relaxation": {"source": "a calculated one from the Alexandria database", "space_group": "Pmmm", "cell": {"a": 5.116, "b": 5.117, "c": 10.223}, "sites": [["Ti", "2m", 0, 0.2442, 0], ["Ti", "2n", 0, 0.2509, 0.5], ["Ti", "2s", 0.5, 0, 0.1295], ["Ti", "2s", 0.5, 0, 0.3771], ["Ti", "4x", 0.248, 0.5, 0.256], ["In", "1f", 0.5, 0.5, 0], ["Ga", "1h", 0.5, 0.5, 0.5], ["Ga", "2q", 0, 0, 0.2507]]}}, "values": {"formation_energy_eV_per_atom": -0.291, "energy_above_hull_meV_per_atom": 18, "cohesive_energy_eV_per_atom": 4.49, "band_gap_eV": 0.0, "states_at_fermi_level_per_eV_per_atom": 0.91, "unenhanced_sommerfeld_coefficient_mJ_per_K2_per_mol_of_atoms": 2.13, "density_g_per_cm3": 5.57, "volume_Å3_per_atom": 16.73, "magnetic_order": "antiferromagnetic", "kind_of_order_is_decided_in_this_method": true, "net_moment_μB_per_formula_unit": 0.0, "dimensions_of_bonding": 3, "is_polar": false, "nearest_neighbours_Å": {"Ti–Ti": 2.5, "Ti–Ga": 2.79, "Ti–In": 2.87}, "neighbours": {"Ti1 and Ti3": "10 Ti (2 at 2.50 to 2.62 and 8 at 3.13 to 3.20 Å), 2 Ga at 2.85 Å and 2 In at 2.87 to 2.88 Å", "Ti2 and Ti4": "10 Ti (2 at 2.53 to 2.57 and 8 at 3.07 to 3.13 Å) and 4 Ga at 2.85 to 2.86 Å", "Ti5": "10 Ti (2 at 2.56 and 8 at 3.07 to 3.20 Å), 3 Ga (1 at 2.79 and 2 at 2.86 Å) and 1 In at 2.92 Å", "In": "12 Ti (4 at 2.87, 4 at 2.88 and 4 at 2.92 Å) [icosahedron]", "Ga1 and Ga2": "12 Ti at 2.79 to 2.86 Å [icosahedron]"}, "lowest_mixture_of_other_formulas": [{"formula": "Ti3Ga", "space_group": "P6_3/mmc", "share_of_atoms": 0.75, "formation_energy_eV_per_atom": -0.346, "structure_is_from": "the Materials Project"}, {"formula": "Ti3In", "space_group": "I4/mmm", "share_of_atoms": 0.25, "formation_energy_eV_per_atom": -0.197, "structure_is_from": "the Materials Project"}], "energy_above_that_mixture_meV_per_atom": 18}, "run_times": {"relaxation_and_ground_state": ["The learned potential PET-MAD, first guess at the structure, which DFT may not use (16 atoms): 9 s on 4 vCPUs (AMD EPYC).", "r²SCAN single point, 2 runs (16 atoms): 21 s (144 k-points, light settings) and 31 s (48 k-points, spin-polarised) on 4 vCPUs (Intel Xeon).", "r²SCAN single point, 50 runs (spin-polarised): from 14 s (16 atoms, 144 k-points, light settings) to 4.3 min (32 atoms, 75 k-points, light settings) on 16 vCPUs, summing to 52 min.", "r²SCAN relaxation, 7 runs (spin-polarised): from 34 s (16 atoms, 144 k-points, 6 steps) to 88 s (16 atoms, 384 k-points, 5 steps) on 16 vCPUs, summing to 7.4 min.", "r²SCAN single point, 6 runs (32 atoms, spin-polarised, light settings): from 3.5 min (72 k-points) to 9.2 min (75 k-points) on 16 vCPUs, summing to 40 min.", "r²SCAN single point with band energies (32 atoms, 192 k-points, bands at 91 k-points, spin-polarised): 94 s on 16 vCPUs (AMD EPYC).", "Together these used 27 vCPU-hours."]}}